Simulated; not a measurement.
{"formula": "LaNiCuSn2", "space_group": "P4/nmm", "property": "plasma frequency and Fermi velocity", "method": {"name": "r²SCAN", "program": "The DFT code and BoltzTraP2 26.3.1", "known_error": "In our tests on 28 metals, its plasma frequencies missed the measured ones by 13% in the median and were mostly too high, most of all in the magnets Fe and FeSn, at 1.7 and 2.6 times the measured."}, "notes": ["BoltzTraP2 interpolated the bands from 252 irreducible k-points. The sums over the Fermi surface are at 300 K, without spin–orbit coupling. The plasma frequency is Drude's, unscreened. All electrons are taken to have one mean free path λ, which isn't calculated. Correlations that make electrons heavier are left out."], "values": {"plasma_frequency_eV": 4.74, "rms_fermi_velocity_1e5_m_per_s": 6.44, "resistivity_times_mean_free_path_1e-16_ohm_m2": 14.9, "lowest_plasma_frequency_eV": 3.94, "highest_plasma_frequency_eV": 5.09, "resistivity_times_mean_free_path_along_best_axis_1e-16_ohm_m2": 12.7, "resistivity_times_mean_free_path_along_worst_axis_1e-16_ohm_m2": 22.6}, "structure": {"origin_choice": 2, "cell": {"a": 4.467, "c": 10.42}, "sites": [["La", "2c", 0.25, 0.25, 0.2453], ["Ni", "2c", 0.25, 0.25, 0.6229], ["Cu", "2a", 0.75, 0.25, 0], ["Sn", "2b", 0.75, 0.25, 0.5], ["Sn", "2c", 0.25, 0.25, 0.8655]], "relaxed_in": "r²SCAN", "starting_structure": "a calculated one from the Open Quantum Materials Database"}, "ground_state": {"method": "r²SCAN", "program": "dft", "energy_above_hull_meV_per_atom": 0, "magnetic_order": "none"}, "notes_on_the_results": {"notes": ["The plasma frequency is 5.09 eV in the ab plane and 3.94 along c, with a root mean square of 4.74. On their own k-mesh, these sums have 0.43 states per eV and atom at the Fermi level.", "The resistivity times λ is 12.7 × 10⁻¹⁶ Ω m² in the ab plane and 22.6 along c, with a harmonic mean of 14.9."]}, "run_times": {"this_property": ["r²SCAN single point with band energies (10 atoms, 256 k-points, bands at 50 k-points): 21 s on 4 vCPUs (AMD EPYC).", "r²SCAN single point with band energies, 4 runs (10 atoms, 256 k-points): from 11 s (bands at 105 k-points) to 24 s (bands at 320 k-points) on 16 vCPUs (AMD EPYC), summing to 71 s.", "BoltzTraP2, band interpolation and Boltzmann transport, 3 runs (10 atoms, 6 bands): from 9 s (50 irreducible k-points) to 10 s (252 irreducible k-points) on 4 vCPUs (AMD EPYC), summing to 28 s.", "Together these used 22 vCPU-minutes."]}}